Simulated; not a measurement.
{"formula": "Pt2ZnAl2", "space_group": "P4/mbm", "property": "electric field gradients and quadrupole couplings", "method": {"name": "r²SCAN", "program": "dft", "known_error": "These runs use's own PAW data, which differ from the ground state's."}, "notes": ["The gradients are for atoms at rest. Vzz is the tensor's principal value of largest size. A coupling is the size of eQVzz/h, for the isotope's tabulated quadrupole moment Q (Stone, IAEA, INDC(NDS)-0833, 2021).", "Spin–orbit coupling is left out, which can move the gradients at and beside Pt. In our tests it moved some heavy elements' by next to nothing, and Bi's in Bi₂Se₃ by over half.", "We haven't compared a gradient at Pt with measurement, so the known error doesn't cover it."], "caution": "Some of these results are doubtful; see the notes after them.", "values": {"sites": {"Pt": {"Vzz_1e21_V_per_m2": 9.66, "asymmetry": 0.96, "Vzz_axis": "at right angles to c"}, "Zn": {"Vzz_1e21_V_per_m2": 10.2, "asymmetry": 0.0, "isotope": "67Zn", "quadrupole_coupling_size_MHz": 30.2, "highest_NQR_line_MHz": 9.05}, "Al": {"Vzz_1e21_V_per_m2": 2.34, "asymmetry": 0.72, "isotope": "27Al", "quadrupole_coupling_size_MHz": 8.3, "highest_NQR_line_MHz": 2.3}}}, "structure": {"cell": {"a": 7.202, "c": 2.946}, "sites": [["Pt", "4g", 0.1521, 0.6521, 0], ["Zn", "2a", 0, 0, 0], ["Al", "4h", 0.3549, 0.8549, 0.5]], "relaxed_in": "r²SCAN", "starting_structure": "a calculated one from the Alexandria database"}, "ground_state": {"method": "r²SCAN", "program": "dft", "energy_above_hull_meV_per_atom": 113, "magnetic_order": "none"}, "notes_on_the_results": {"notes": ["By Löwdin's projections in the DFT code, Pt's d orbitals hold 9.13 electrons, and dxy + dx²−y² − (dxz + dyz)/2 − dz² is −0.07, with z along the axis of Vzz. These counts move charge from anions to cations, so they compare only between sites with like neighbours, and to about 0.03 electron. A positive imbalance makes Vzz more positive, but uneven p orbitals, which aren't counted, often outweigh it.", "The gradient at Pt is what is left of large parts that cancel.", "At Zn and Al, a coarser mesh of k-points may change the gradient by up to a quarter, or by 0.04 × 10²¹ V/m² where it is small.", "Where the asymmetry is near 1, Vzz's sign and axis say little.", "The remaining notes are on the crystal's structure and ground state.", "Another structure of this formula, one from Alexandria in space group P-3m1, lies 93 meV per atom below the crystal."]}, "run_times": {"this_property": ["r²SCAN single point with electric field gradients (10 atoms, 2,432 k-points): 88 s on 4 vCPUs (Intel Xeon).", "r²SCAN single point with electric field gradients on a coarser k-mesh as a check (10 atoms, 1,274 k-points): 20 s on 4 vCPUs (Intel Xeon).", "r²SCAN single point (10 atoms, 550 k-points): 19 s on 4 vCPUs (Intel Xeon).", "Together these used 8.5 vCPU-minutes."]}}